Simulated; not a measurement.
{"formula": "NaFeInF6", "space_group": "P4_2nm", "property": "a calculation that gave no result", "of": {"calculation": "magnetocrystalline anisotropy", "settings": {"functional": "r2SCAN", "self-consistent": false}}, "method": {"name": "magnetocrystalline anisotropy, for the crystal as relaxed in r²SCAN+U (U = 2.5 eV on Fe)", "program": "dft"}, "notes": ["The remaining notes are on the crystal's structure and ground state.", "In our tests on five chlorides and bromides, the gap in r²SCAN with a U was up to 1.5 eV too narrow. We have tested no fluoride, whose gap may be several eV too narrow.", "r²SCAN+U can choose the wrong magnetic order, or give one to a crystal that really has none."], "caution": "The crystal's structure or ground state is in some doubt; see the notes after the results.", "structure": {"cell": {"a": 4.914, "c": 9.995}, "sites": [["Na", "2a", 0, 0, 0], ["Fe", "2a", 0, 0, 0.3334], ["In", "2a", 0, 0, 0.6665], ["F", "4c", 0.1845, 0.1845, 0.5012], ["F", "4c", 0.2027, 0.2027, 0.1758], ["F", "4c", 0.2075, 0.2075, 0.8201]], "relaxed_in": "r²SCAN+U (U = 2.5 eV on Fe)", "starting_structure": "a guess, made by putting other elements into another crystal's structure, and relaxing or resizing it with learned potentials"}, "ground_state": {"method": "r²SCAN+U", "program": "dft", "energy_above_hull_meV_per_atom": 1, "magnetic_order": "antiferromagnetic", "kind_of_order_is_decided_in_this_method": false}, "notes_on_the_results": {"notes": ["The anisotropy is not settled, since the spins' response to spin–orbit coupling comes out unstable. An unstable response may be the method's fault, or the calculated collinear order may be no minimum.", "The remaining notes are on the crystal's structure and ground state.", "The magnetic order is undecided, since the lowest states are too close to rank with confidence.", "The gap depends on the order: in r²SCAN+U and on the same k-points, another state, with a net moment of 4.0 μB per formula unit, has a gap that is 0.12 eV narrower."]}, "run_times": {"this_calculation": ["r²SCAN single point with force-theorem magnetic anisotropy, stopped by an error, 3 runs (36 atoms, 45 k-points, spin-polarised): 2.9 to 5.7 min each on 16 vCPUs (Intel Xeon), summing to 12 min."]}}